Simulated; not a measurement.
{"fragment": "Ni(acac)2", "formula": "NiC10H14O4", "covered_by": "Si*, 4 in the cell, or 2.6 a nm²", "abbreviations": {"acac": "acetylacetonate, C5H7O2"}, "face": "NiSi(111)", "about": "Part of a network of reactions for the thermal atomic layer deposition of NiSi on itself. The slab was cut from the crystal at rev-vdW-DF2's lattice (a = 5.156, b = 3.364, c = 5.600 Å), and is 8.2 Å thick, with its lowest 57% of atoms held and Ni and Si outermost. In rev-vdW-DF2 it had the lowest surface energy, by only 1 to 3%, of 39 endings of 9 low-index faces that aren't polar, each in its smallest cell, at chemical potentials midway between those of the film's equilibria with its two neighbouring solids. In rev-vdW-DF2's tests of this slab with Cl, CO and an adatom, a finer k-mesh than the energies' moved an energy of adsorption by up to 0.01 eV (0.8%), a wider cell (where the site was the same) by 0.009 eV (0.7%), and more held layers by 0.03 eV (2.3%), where the percentages are of those energies' mean size.", "method": "Plane-wave PAW DFT in our DFT code. rev-vdW-DF2 made the structures and vibrations, from starts that learned potentials proposed, and r²SCAN+rVV10, optB88-vdW and RPBE are single points on those structures. optB88-vdW is close kin to rev-vdW-DF2, so their agreement shows little. RPBE has no dispersion, so it binds large fragments too weakly, to the slab and to each other. A star marks what is adsorbed. Energies are electronic, with no zero-point energy unless they say so. PET-MAD ran with D3 dispersion. The slab is Ni56Si64, with its lowest 68 atoms held, in a cell of 1.54 nm² by 27.5 Å, with a dipole correction. Its k-mesh is 2×2 shifted for structures and 3×3 shifted for energies, which are extrapolated from a Gaussian smearing of 0.2 eV. Each energy had a search for lower electronic states. rev-vdW-DF2's also tested for a magnet, and the other methods have spin only where it found one. In a bond or a structure the slab's atoms are marked (s) and the layer's (l), and z is from the slab's highest atom under the layer alone. Atoms count as bonded within 1.22 times the sum of their covalent radii plus 0.1 Å, and hollows of different stacking aren't told apart. Wavenumbers are with the slab held still, so by the reduced mass the stretch of a bond to one of its atoms is too low, by up to about half where that atom is much the lighter. The layer is held still too, so the stretch of a heavy atom's bond to one of its light atoms can be several times too low. The layer serves as the surface. Its atoms stay near their places in the lowest arrangement found in which all touch the slab, and none of the slab's moves by over about 1.8 Å. Each energy is taken against that layer alone. Whatever the equation names is added to the whole layer. Whether such a layer would form, or last at a process's temperature, isn't tested here.", "the_layer_alone_in_rev-vdW-DF2": {"copies_by_their_bonds": {"Si to 2 Ni and 3 Si": 4}}, "known_errors": ["Against 9 binding energies of H, O and small molecules on Ru, Rh and Ir, derived from measurements, the mean absolute error was 0.33 eV (29% of the mean size) in rev-vdW-DF2, 0.49 (43%) in r²SCAN+rVV10, 0.33 (29%) in optB88-vdW and 0.29 (25%) in RPBE. In rev-vdW-DF2, all of them were too strong. RPBE's error is mostly that of NH₃ and two alkanes, which it binds too weakly or not at all. In rev-vdW-DF2, 7 differences between them of over 0.2 eV (0.61 on average) were 25% off, and 100% had the right sign. So rev-vdW-DF2 missed our pass mark (0.2 eV and 25%, with differences under 50% off and 85% right in sign). Trends between faces are barely tested. No measured case had a halogen, a precursor or a large ligand, or was on Mo or a compound.", "In all 26 whole reactions that were checked against tabulated enthalpies (of metal halides, carbonyls and RuO₄), all four methods put the way from the gaseous precursor to the film too far uphill, by a mean 1.6 to 1.9 eV a molecule (47% to 57% of the mean size). Their spread doesn't show this error, and how it's shared among the steps is unknown.", "That check is of clean faces. Among spectators only two values were checked, water's binding among O on Ru and CO's barrier to burning among O on Rh (with 0.44 of a layer, against the measured 0.5), and the mean absolute error was 0.18 eV (20% of the mean size) in rev-vdW-DF2, 0.33 (37%) in r²SCAN+rVV10, 0.18 (21%) in optB88-vdW and 0.27 (30%) in RPBE. These are too few for a pass.", "A lower arrangement may exist. A fragment that is no step's reactant has seldom had such a start.", "Of 161 random states and tops on covered faces, a search twice as long from another seed found one lower by over 0.1 eV for 29 (18%), by 1.12 eV at most, and only a higher one for 25. It found one for 1 of the 2 that had none.", "In 14 random cases with no spin in the narrower cells, VASP's r²SCAN+rVV10 gave the saddles' heights over their two ends within 0.008 eV of this program's on average (1.0% of their mean size), and 0.04 eV at worst."], "search": "The learned potential PET-MAD relaxed 112 starts, and then 96 changes to the lowest. The starts brought the free molecule down onto the layer, and as that could bond its centre to the surface, 72 more were docked. Another learned potential relaxed the lowest again, with more starts. DFT relaxed 4 of the proposed structures.", "reaction": "Ni(acac)2(g) → Ni(acac)2*", "its_energy_eV": {"covered": {"rev-vdW-DF2": -1.69, "r²SCAN+rVV10": -2.38, "optB88-vdW": -1.84, "RPBE": 0.61, "range": "2.99 eV, 183% of their mean size (0.69 eV without RPBE)", "signs": "differ, but only by RPBE's"}, "clean": {"rev-vdW-DF2": -2.47, "r²SCAN+rVV10": -2.86, "optB88-vdW": -2.65, "RPBE": -0.01}}, "rise_from_the_clean_face_eV": {"rev-vdW-DF2": 0.77, "r²SCAN+rVV10": 0.48, "optB88-vdW": 0.81, "RPBE": 0.62, "range": "0.33 eV, 49% of their mean size (0.33 eV without RPBE)", "signs": "agree"}, "in_rev-vdW-DF2": {"bonded": "Ni to 1 Ni; O to 1 Si (×3); C to 1 Si", "bonded_on_the_clean_face": "Ni to 1 Si; C to 1 Si; O to 1 Si (×2)", "bonds_to_the_slab_Å": {"Ni1–Ni(s)": [2.53], "O7–Si(s)": [1.79], "C10–Si(l)": [1.98], "O15–Si(s)": [1.74], "O29–Si(l)": [1.81]}, "own_bonds_Å": {"C2–C6": 1.49, "Ni1–O7": 2.06, "C6–O7": 1.39, "C6–C8": 1.35, "C8–C10": 1.49, "C10–C11": 1.52, "Ni1–O15": 2.04, "C10–O15": 1.48, "C16–C20": 1.5, "Ni1–O21": 1.92, "C20–O21": 1.26, "C20–C22": 1.44, "C22–C24": 1.36, "C24–C25": 1.49, "Ni1–O29": 2.15, "C24–O29": 1.37}, "bader_charge_e": -2.14, "bader_charges_e": {"Ni1": 0.82, "C2": 0.03, "C6": 0.46, "O7": -1.3, "C8": -0.04, "C10": -0.15, "C11": 0.03, "O15": -1.26, "C16": 0.01, "C20": 0.83, "O21": -1.11, "C22": -0.03, "C24": 0.53, "C25": 0.02, "O29": -1.31}, "work_function_eV": {"the_layer_alone": 4.86, "with_it": 3.59}, "moment_of_the_cell_μB": 1.13, "structure_Å": "Ni1 0.00 0.00 2.06; C2 -3.13 2.25 3.25; H3 -3.15 3.11 3.93; H4 -3.31 1.32 3.81; H5 -3.97 2.36 2.53; C6 -1.84 2.17 2.51; O7 -1.74 1.04 1.70; C8 -0.83 3.05 2.65; H9 -1.01 3.89 3.32; C10 0.49 3.09 1.96; C11 1.57 3.77 2.80; H12 2.52 3.81 2.26; H13 1.26 4.80 3.04; H14 1.72 3.21 3.74; O15 0.98 1.73 1.62; C16 -1.68 -3.35 4.04; H17 -1.37 -3.91 4.92; H18 -1.90 -4.07 3.23; H19 -2.62 -2.80 4.23; C20 -0.62 -2.41 3.54; O21 -1.01 -1.41 2.88; C22 0.76 -2.70 3.84; H23 0.95 -3.43 4.63; C24 1.84 -2.16 3.20; C25 3.26 -2.46 3.54; H26 3.34 -3.09 4.43; H27 3.81 -1.52 3.68; H28 3.74 -2.97 2.68; O29 1.69 -1.33 2.13; Ni(s) 0.00 -0.33 -0.45; Si(s) -1.93 0.90 -0.08; Si(l) 0.20 3.96 0.21; Si(s) 1.30 1.57 -0.08; Si(l) 1.49 -2.08 0.49"}, "notes": ["Ni(acac)2* is bound differently on the clean face (Ni to 1 Si; C to 1 Si; O to 1 Si (×2)), so the two faces' values are of unlike states."], "run_times": ["a search for a fragment's layers with the learned potential PET-MAD (148 atoms): 4,664 s on 16 vCPUs (AMD EPYC).", "anneals by molecular dynamics, and relaxations with a learned potential, and not DFT (124 atoms): 151 s on one shared H100.", "relaxations with a learned potential, and not DFT, 2 runs (124 to 153 atoms): 2 to 61 s each on one shared H100.", "rev-vdW-DF2 relaxation of a slab in our DFT code, 6 runs (124 to 153 atoms): 128 to 2,677 s each on 16 vCPUs (AMD EPYC, Intel Xeon).", "rev-vdW-DF2 single point on a slab in our DFT code, with a search for lower electronic states, 3 runs (124 atoms): 51 to 592 s each on 16 vCPUs (AMD EPYC).", "a search for a fragment's poses with the learned potential PET-MAD (153 atoms): 2,986 s on 16 vCPUs (Intel Xeon).", "r²SCAN+rVV10 single point on a slab in our DFT code, with a search for lower electronic states (124 atoms): 375 s on 16 vCPUs (AMD EPYC).", "optB88-vdW single point on a slab in our DFT code, with a search for lower electronic states (124 atoms): 151 s on 16 vCPUs (AMD EPYC).", "RPBE single point on a slab in our DFT code, with a search for lower electronic states (124 atoms): 109 s on 16 vCPUs (AMD EPYC).", "rev-vdW-DF2 single point on a slab in our DFT code, with a search for lower electronic states, 2 runs (153 atoms): 283 to 833 s each on 32 vCPUs (AMD EPYC, Intel Xeon).", "rev-vdW-DF2 force constants of an adsorbate by finite differences in our DFT code, 5 runs (153 atoms): 2,469 to 6,387 s each on 16 vCPUs (AMD EPYC, Intel Xeon).", "r²SCAN+rVV10 single point on a slab in our DFT code, with a search for lower electronic states (153 atoms): 303 s on 32 vCPUs (AMD EPYC).", "optB88-vdW single point on a slab in our DFT code, with a search for lower electronic states (153 atoms): 236 s on 32 vCPUs (AMD EPYC).", "RPBE single point on a slab in our DFT code, with a search for lower electronic states (153 atoms): 163 s on 32 vCPUs (AMD EPYC)."]}